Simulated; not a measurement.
{"formula": "YSb", "space_group": "Fm-3m", "property": "band gap", "method": {"name": "HSE06, without phonons or spin–orbit coupling, but for the values that name the coupling", "program": "dft", "known_error": "In our tests HSE06 closed several narrow gaps, of up to 0.3 eV, and an optical one of 0.75 eV. A zero can also be false where the real crystal has a lower symmetry."}, "values": {"band_gap_eV": 0.0, "band_gap_with_spin_orbit_eV": 0.0}, "structure": {"cell": {"a": 6.184}, "sites": [["Y", "4a", 0, 0, 0], ["Sb", "4b", 0.5, 0.5, 0.5]], "relaxed_in": "r²SCAN+rVV10", "starting_structure": "a measured one from the Crystallography Open Database"}, "ground_state": {"method": "r²SCAN+rVV10", "program": "dft", "energy_above_hull_meV_per_atom": 0, "band_gap_eV": 0.0, "band_gap_with_spin_orbit_eV": 0.0, "magnetic_order": "none"}, "notes_on_the_results": {"notes": ["When HSE06 is made self-consistent with spin–orbit coupling, there is still no gap."]}, "run_times": {"this_property": ["HSE06 single point (2 atoms, 6×6×6 k-mesh): 4 s on 16 vCPUs (AMD EPYC).", "r²SCAN+SOC single point with band energies (2 atoms, 432 k-points, with a search for the band edges): 11 s on 4 vCPUs (Intel Xeon).", "HSE06+SOC single point (2 atoms, 6×6×6 k-mesh): 18 s on 16 vCPUs (Intel Xeon).", "r²SCAN single point, 2 runs (2 atoms): 2 s (6×6×6 k-mesh) and 4 s (15×15×15 k-mesh) on 4 vCPUs (Intel Xeon).", "r²SCAN single point with band energies (2 atoms, 9×9×9 k-mesh, bands at 132 k-points): 4 s on 4 vCPUs (Intel Xeon).", "Together these used 7.3 vCPU-minutes."]}}